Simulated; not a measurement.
{"formula": "Ba2La(CO3)3F", "space_group": "P2_1/m", "property": "lattice thermal conductivity", "of": {"temperature_K": 300}, "method": {"name": "the phonons' Boltzmann equation with three-phonon, four-phonon and isotope scattering, and wave-like tunnelling between branches, on forces from r²SCAN", "program": "The DFT code, and phono3py 4.13, with our own scripts for the force constants, the four-phonon rates and the isotopes' scattering", "known_error": "In our test of r²SCAN near 300 K on 44 crystals that are bonded in three dimensions, it lay typically 13% above single crystals' measured values and 50% above polycrystals', and one in ten was off by a factor of 2. Our first tests had four-phonon rates from the quartic constants alone. With this record's method, on r²SCAN's or r²SCAN+rVV10's forces from the DFT code, 68 crystals' conductivities near 300 K lay a median of 12% above their measured values, and missed them by a factor of 1.3 on average. Most of those have no molecular ion."}, "notes": ["The crystal is taken as perfectly ordered, and any mixing of its elements on one kind of site, as in a solid solution, would usually lower the conductivity, and greatly if their masses differ widely.", "The conductivity is a mean over directions, for the perfect lattice as it is at 0 K, whether or not that survives to this temperature.", "The force constants were fitted to the forces in 70 randomly displaced supercells, with Born charges found by perturbation theory with r²SCAN.", "The strongest bonds set the cubic forces' share, which says little of a loosely held atom.", "The carriers' medians are weighted by the heat that each mode carries, and that of the free path needn't be the product of the other two. These medians follow whichever modes still carry the heat, so more scattering can raise them.", "Branches are counted from the lowest at each wavevector.", "The phonons' mesh has 147 wavevectors, and a listed mode's share of the heat is that of all its equivalent wavevectors together. The modes nearest Γ also stand for the longer waves that the mesh misses, so their shares, and those of the lowest frequencies, depend on the mesh.", "Tunnelling between branches is in the conductivity, and is left out of the shares of the heat and of the medians.", "The grains' walls are taken to scatter every phonon. The values by axis within one grain have the bulk crystal's tunnelling.", "An element's sites are numbered in the order in which the structure lists them.", "Wavevectors q are in the reciprocal axes of the conventional cell.", "The remaining notes are on the crystal's structure and ground state.", "The gap in r²SCAN is typically 20 to 30% too narrow, by our tests."], "structure": {"cell": {"a": 6.656, "b": 5.118, "c": 13.144, "beta": 102.64}, "sites": [["Ba", "2e", 0.2152, 0.25, 0.4251], ["Ba", "2e", 0.2742, 0.25, 0.0835], ["La", "2e", 0.2262, 0.25, 0.7384], ["C", "2e", 0.6681, 0.25, 0.372], ["C", "2e", 0.7459, 0.25, 0.0718], ["C", "2e", 0.7856, 0.25, 0.7734], ["O", "2e", 0.611, 0.25, 0.799], ["O", "2e", 0.8083, 0.25, 0.3171], ["O", "2e", 0.8664, 0.25, 0.0086], ["O", "4f", 0.1221, 0.5338, 0.2375], ["O", "4f", 0.3215, 0.5322, 0.8989], ["O", "4f", 0.4016, 0.5309, 0.6039], ["F", "2e", 0.9814, 0.25, 0.5711]], "relaxed_in": "r²SCAN", "starting_structure": "a calculated one from the Materials Project"}, "values": {"conductivity_W_per_m_K": 1.6, "conductivity_by_axis_W_per_m_K": {"a": 1.6, "b": 1.8, "c": 1.5}, "principal_conductivities_W_per_m_K": [1.4, 1.6, 1.8], "isotopically_pure_conductivity_W_per_m_K": 1.6, "conductivity_in_100_nm_grains_W_per_m_K": 1.4, "conductivity_by_axis_within_one_100_nm_grain_W_per_m_K": {"a": 1.4, "b": 1.6, "c": 1.3}, "frequency_below_which_heat_is_carried_in_100_nm_grains_cm-1": {"50%": 54, "90%": 138}, "percent_of_heat_by_the_lowest_three_branches_in_100_nm_grains": 57, "lattice_thermal_diffusivity_mm2_per_s": 0.79, "isochoric_heat_capacity_MJ_per_m3_K": 2.04, "heat_carriers": {"median_free_path_nm": 14, "median_speed_km_per_s": 2.3, "median_lifetime_ps": 4.7, "percent_of_heat_capacity_that_carries_half_the_heat": 0.86}, "frequency_below_which_heat_is_carried_cm-1": {"50%": 50, "90%": 121}, "percent_of_heat_by_frequency_cm-1": {"0 to 20": 7, "20 to 40": 31, "40 to 60": 26, "60 to 80": 17, "80 to 100": 6, "100 to 120": 3, "120 to 140": 2, "140 to 160": 1, "160 to 180": 2, "180 to 200": 1, "over 200": 5}, "percent_of_heat_by_branch": {"1": 23, "2": 24, "3": 15, "4": 5, "5": 10, "6": 2, "7 to 96": 21}, "modes_that_carry_the_most_heat": [{"branch": 3, "at": "q = (1/7, 0, 0)", "equivalent_wavevectors": 2, "frequency_cm-1": 38, "speed_km_per_s": 5.0, "lifetime_ps": 10, "percent_of_heat": 3.8}, {"branch": 1, "at": "q = (0, 0, 1/3)", "equivalent_wavevectors": 2, "frequency_cm-1": 20, "speed_km_per_s": 2.3, "lifetime_ps": 25, "percent_of_heat": 2.7}, {"branch": 2, "at": "q = (0, 1/7, 0)", "equivalent_wavevectors": 2, "frequency_cm-1": 28, "speed_km_per_s": 3.0, "lifetime_ps": 14, "percent_of_heat": 2.7}, {"branch": 2, "at": "q = (1/7, 0, 0)", "equivalent_wavevectors": 2, "frequency_cm-1": 18, "speed_km_per_s": 2.4, "lifetime_ps": 31, "percent_of_heat": 2.6}, {"branch": 2, "at": "q = (0, 0, 1/3)", "equivalent_wavevectors": 2, "frequency_cm-1": 24, "speed_km_per_s": 2.8, "lifetime_ps": 16, "percent_of_heat": 2.5}, {"branch": 5, "at": "q = (0, 1/7, 1/3)", "equivalent_wavevectors": 4, "frequency_cm-1": 63, "speed_km_per_s": 4.1, "lifetime_ps": 4.2, "percent_of_heat": 2.4}, {"branch": 3, "at": "q = (0, 1/7, 0)", "equivalent_wavevectors": 2, "frequency_cm-1": 49, "speed_km_per_s": 4.4, "lifetime_ps": 5.5, "percent_of_heat": 2.2}, {"branch": 2, "at": "q = (1/7, 1/7, 0)", "equivalent_wavevectors": 4, "frequency_cm-1": 37, "speed_km_per_s": 2.9, "lifetime_ps": 7.9, "percent_of_heat": 2.1}], "heat_capacity_weighted_anharmonic_linewidth_percent_of_frequency": 3.2, "cubic_forces_at_classical_thermal_displacements_percent_of_harmonic": 14, "four_phonon_percent_of_heat_carrying_phonons_scattering": 6, "tunnelling_percent_of_conductivity": 20}, "ground_state": {"method": "r²SCAN", "program": "dft", "energy_above_hull_meV_per_atom": 0, "magnetic_order": "none"}, "notes_on_the_results": {"notes": ["The isotopes' scattering is by Tamura's formula, with each atom's density of modes from our own sum over 10,416 wavevectors, in place of phono3py's widths.", "The four-phonon rates are our own sum of the golden rule. Beside the quartic constants, their amplitude has the cubic ones in second order, which cancel much of the quartic term where stiff bonds swing.", "Resonances, which the three-phonon rates already count, are subtracted from the four-phonon ones, and a rate that then falls below zero is set to zero.", "The direction of the lowest principal value lies 21° from the normal to a and b.", "The conductivity along c may not be converged, since the mesh of phonons has no more wavevectors along c than the coarser one that checks it.", "The conductivity would be 6% higher without four-phonon scattering, and unchanged in the relaxation-time approximation.", "Our own correction for the longest sound waves, which phono3py's mesh samples poorly, gives 14% of the conductivity.", "Tunnelling isn't calculated again for the mean values without four-phonon scattering, with one isotope of each element and in grains, but is held at 0.33 W/(m K).", "By the fitted force constants, the lowest optical mode at Γ is 56 cm⁻¹, moving the atoms mostly along a, with 44% of its kinetic energy on La, 26% on Ba (14% on Ba2 and 12% on Ba1) and 24% on O; and the lowest mode of the waves that double the cell, at q = (0, 0, 1/2), is 28 cm⁻¹, moving the atoms mostly along a, with 43% of its kinetic energy on Ba (39% on Ba1), 26% on La and 21% on O. Under 40 cm⁻¹ the fit can be off by tens of cm⁻¹, and can hide a weak instability.", "A separate calculation of its harmonic spectrum, by frozen waves, found no imaginary mode at its own wavevectors."]}, "run_times": {"this_property": ["Drawing of randomly displaced supercells: 4 s on 4 vCPUs (Intel Xeon).", "r²SCAN single point, 74 runs: from 8 s (96 atoms, 2 k-points) to 48 s (160 atoms, 6 k-points) on 16 vCPUs, summing to 21 min.", "r²SCAN DFPT permittivity and Born charges with their ground state (32 atoms, 24 k-points, further k-points of its own for the field's response): 18 s on 16 vCPUs (AMD EPYC).", "phono3py and our own script, phonon Boltzmann transport with three-phonon scattering and randomly sampled four-phonon processes, after a fit of force constants to given forces (32 atoms, 147 three-phonon q-points): 25 min on 16 vCPUs (AMD EPYC).", "Together these used 12 vCPU-hours."]}}